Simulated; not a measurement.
{"formula": "CsCu2I3", "space_group": "Cmcm", "property": "the gap and the moments in a hybrid functional", "method": {"name": "a hybrid functional, starting from the crystal as relaxed in r²SCAN+rVV10", "program": "dft", "settings": {"hybrid": "PBE0"}, "run_in": "PBE0", "as_run": ["The DFT code calculated the crystal as relaxed in r²SCAN+rVV10, with no atom moved, in PBE0, which has 25% exact exchange at every range, with the rest of exchange and correlation from PBE."], "in_general": "Bands and any moments are made self-consistent in the hybrid from the ground state's magnetic order, with atoms held and without spin–orbit coupling. The less a crystal screens, the more exact exchange it needs. In our tests against 125 nonmagnetic solids' measured gaps, HSE06 was mostly nearer where PBE0 gave under 5 eV, which averaged 0.5 too wide. PBE0 was nearer above. Beyond 6.5 eV both fell short. The DFT code gives the levels and the moments, and our own scripts find the band edges among them.", "caveats": ["Spin–orbit coupling, which is left out, may narrow this gap. In our tests on 207 iodides, pooled over methods from PBE and r²SCAN to hybrids and G₀W₀, it took 0.2 eV off the gap in the median, and up to 0.5."]}, "notes": ["The DFT code calculated the crystal as relaxed in r²SCAN+rVV10, with no atom moved, in PBE0, which has 25% exact exchange at every range, with the rest of exchange and correlation from PBE."], "structure": {"cell": {"a": 10.077, "b": 13.066, "c": 6.178}, "sites": [["Cs", "4c", 0, 0.1625, 0.25], ["Cu", "8e", 0.3709, 0, 0], ["I", "4c", 0, 0.63, 0.25], ["I", "8g", 0.2219, 0.8846, 0.25]], "relaxed_in": "r²SCAN+rVV10", "starting_structure": "a measured one from the Crystallography Open Database"}, "values": {"band_gap_by_PBE0_in_eV": 3.92}, "notes_on_the_results": {"notes": ["Band gap (PBE0): 3.92 eV, direct, at Γ. Spin–orbit coupling, which is left out, may narrow this gap. In our tests on 207 iodides, pooled over methods from PBE and r²SCAN to hybrids and G₀W₀, it took 0.2 eV off the gap in the median, and up to 0.5. r²SCAN+rVV10's own gap is 2.35 eV, and direct."]}, "run_times": {"this_calculation": ["PBE0 single point with band energies (12 atoms, 36 k-points, bands at 2 k-points): 50 s on 16 vCPUs (AMD EPYC)."]}}